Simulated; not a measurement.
{"formula": "BaCaZnSn", "space_group": "F-43m", "property": "refractive index and optical absorption", "method": {"name": "r²SCAN by independent particles, moved to HSE06's gap, without excitons, local fields, phonons or spin–orbit coupling", "program": "dft", "known_error": "In our tests on 54 crystals with direct gaps over 1.2 eV, it missed the refractive index measured below the gap by 3% on average, while Abbe numbers were about a quarter too high, and absorption near the edge was often only half the measured."}, "notes": ["Coordinates of k are in the reciprocal axes of the conventional cell."], "caution": "Some of these results are doubtful; see the notes after them.", "structure": {"cell": {"a": 7.991}, "sites": [["Ba", "4a", 0, 0, 0], ["Ca", "4b", 0.5, 0.5, 0.5], ["Zn", "4c", 0.25, 0.25, 0.25], ["Sn", "4d", 0.75, 0.75, 0.75]], "relaxed_in": "r²SCAN", "starting_structure": "a calculated one from the Alexandria database"}, "values": {"refractive_index_at_long_wavelengths": 7.77, "electronic_permittivity": 60.4, "refractive_index_at_589_nm": 2.56, "abbe_number": null, "onset_of_direct_absorption_at_1_per_μm_eV": 0.46, "onset_above_band_gap_eV": 0.18, "onset_of_direct_absorption_at_10_per_μm_eV": 0.49, "direct_absorption_at_589_nm_per_μm": 63, "efficiency_of_an_ideal_solar_cell_0.5_μm_thick_by_direct_absorption_percent": 4.0}, "ground_state": {"method": "r²SCAN", "program": "dft", "energy_above_hull_meV_per_atom": 158, "magnetic_order": "none"}, "notes_on_the_results": {"notes": ["Every transition is moved up by 0.06 eV, which makes the least direct gap 0.46 eV, as in HSE06. The band gap in HSE06 is 0.28 eV, and without phonons nothing is absorbed between the two.", "The transition across r²SCAN's least direct gap, at a point near k = (0.36, 0.36, 0), is allowed: its Kane energy 2|p|²/m is 2.58 eV, as a mean over polarisations.", "Up to 7 eV, the mean ε₂, smoothed by 0.1 eV, has peaks of 101 at 0.7 eV, 19 at 2.4 eV and 6.7 at 4.8 eV.", "Light of 589 nm lies above the direct gap, so the index there is the real part of a complex one, which we haven't tested and which can change fast with the wavelength. The index doesn't rise from 656 nm to 486, where it is 2.64 and 2.26, so it has no Abbe number.", "Sunlight (AM1.5G) offers 69.0 mA/cm² above the band gap of 0.28 eV, of which a film 500 nm thick on a mirror, with no reflection at its front, absorbs 66.8 by direct transitions. With only the radiative loss of a perfect absorber with that gap, a film's efficiency would be 4.0%.", "The onsets share the error of HSE06's gap. In our tests on 27 semiconductors to which it gave under 1 eV, HSE06 missed the measured gap by 0.2 eV on average.", "The remaining notes are on the crystal's structure and ground state.", "In r²SCAN, a gap as narrow as this crystal's is often half the real one, or less."]}, "run_times": {"this_property": ["HSE06 single point with band energies, 4 runs (4 atoms, 5×5×5 k-mesh): from 10 s (bands at 6 k-points) to 16 s (bands at 11 k-points) on 16 vCPUs (AMD EPYC), summing to 56 s.", "r²SCAN single point with independent-particle optics (4 atoms, 7×7×7 k-mesh, 56 bands, k·p interpolation between the k-points): 16 s on 4 vCPUs (AMD EPYC).", "r²SCAN single point with independent-particle optics (4 atoms, 7×7×7 k-mesh, 1 k-point for the optics, 17 empty bands): 7 s on 4 vCPUs (AMD EPYC).", "Together these used 16 vCPU-minutes."]}}